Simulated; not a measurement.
{"formula": "La2RuIrP2O2", "space_group": "P-4m2", "property": "electric field gradients and quadrupole couplings", "method": {"name": "r²SCAN", "program": "dft", "known_error": "These runs use's own PAW data, which differ from the ground state's."}, "notes": ["The gradients are for atoms at rest. Vzz is the tensor's principal value of largest size. A coupling is the size of eQVzz/h, for the isotope's tabulated quadrupole moment Q (Stone, IAEA, INDC(NDS)-0833, 2021). A site's number counts its element's sites in the structure's order.", "Spin–orbit coupling is left out, which can move the gradients at and beside Ir. In our tests it moved some heavy elements' by next to nothing, and Bi's in Bi₂Se₃ by over half."], "structure": {"cell": {"a": 4.027, "c": 8.574}, "sites": [["La", "2g", 0, 0.5, 0.3552], ["Ru", "1a", 0, 0, 0], ["Ir", "1b", 0.5, 0.5, 0], ["P", "2g", 0, 0.5, 0.8605], ["O", "1c", 0.5, 0.5, 0.5], ["O", "1d", 0, 0, 0.5]], "relaxed_in": "r²SCAN", "starting_structure": "a calculated one from the Open Quantum Materials Database"}, "values": {"sites": {"La": {"Vzz_1e21_V_per_m2": 2.44, "asymmetry": 0.2, "isotope": "139La", "quadrupole_coupling_size_MHz": 12.2, "highest_NQR_line_MHz": 2.6}, "Ru": {"Vzz_1e21_V_per_m2": 0.54, "asymmetry": 0.0, "isotope": "101Ru", "quadrupole_coupling_size_MHz": 6.0, "highest_NQR_line_MHz": 1.8}, "Ir": {"Vzz_1e21_V_per_m2": 14.3, "asymmetry": 0.0, "Vzz_axis": "along c", "isotope": "191Ir", "quadrupole_coupling_size_MHz": 282, "highest_NQR_line_MHz": 141}, "P": {"Vzz_1e21_V_per_m2": -3.47, "asymmetry": 0.71}, "O1": {"Vzz_1e21_V_per_m2": 1.04, "asymmetry": 0.0, "isotope": "17O", "quadrupole_coupling_size_MHz": 0.642, "highest_NQR_line_MHz": 0.193}, "O2": {"Vzz_1e21_V_per_m2": 0.97, "asymmetry": 0.0, "isotope": "17O", "quadrupole_coupling_size_MHz": 0.603, "highest_NQR_line_MHz": 0.181}}}, "ground_state": {"method": "r²SCAN", "program": "dft", "energy_above_hull_meV_per_atom": 0, "magnetic_order": "none"}, "notes_on_the_results": {"notes": ["By Löwdin's projections in the DFT code, Ir's d orbitals hold 8.07 electrons, and dxy + dx²−y² − (dxz + dyz)/2 − dz² is −0.23, with z along the axis of Vzz. These counts move charge from anions to cations, so they compare only between sites with like neighbours, and to about 0.03 electron. A positive imbalance makes Vzz more positive, but uneven p orbitals, which aren't counted, often outweigh it.", "The gradient at Ir is less sure than the known error says.", "At La, Ru, P, O1 and O2, a coarser mesh of k-points may change the gradient by up to a quarter, or by 0.04 × 10²¹ V/m² where it is small."]}, "run_times": {"this_property": ["r²SCAN single point with electric field gradients (8 atoms, 2,800 k-points): 63 s on 4 vCPUs (Intel Xeon).", "r²SCAN single point with electric field gradients on a coarser k-mesh as a check (8 atoms, 1,280 k-points): 32 s on 4 vCPUs (Intel Xeon).", "r²SCAN single point (8 atoms, 576 k-points): 33 s on 4 vCPUs (AMD EPYC).", "Together these used 8.5 vCPU-minutes."]}}